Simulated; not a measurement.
{"formula": "Pd5AgSi", "space_group": "P4/mmm", "property": "orbital make-up of the electronic states", "method": {"name": "r²SCAN, with Löwdin's projections of the states", "program": "our DFT code", "known_error": "In our tests on 61 crystals, our DFT code and VASP agreed within 0.05 eV on a centre and 1 point on a share nine times in ten, but another choice of orbitals often changes a share by 10 to 60% of itself, and typically moves a centre by 0.1 eV, or by 0.3 for an early metal's d and 0.7 for a metal's p."}, "notes": ["Our DFT code projects the states on free atoms' orbitals, made orthogonal by Löwdin's method, and our own script averages over energy, so counts and shares are approximate.", "A shell's centre is the mean energy of the middle 80% of its filled states, over all its element's atoms, and its marks are the means around their 10% and 90% points. Its count includes its share of the bonds, so a formally empty shell has one too.", "Energies are from the Fermi level, and states are counted down to −12 eV, or −17 for Si 3p. A shell may have gaps between its marks, so its centre is a mean and needn't be a level. Weight in a distant band can pull a mark far out, and the centre too.", "Densities of states are of both spins, and are converged to about 5%, except beside narrow peaks and in dips. Those at the Fermi level are averaged over about 0.1 eV, so beside a steep edge they take in its tail.", "The rest of the states lies in shells that aren't named, such as most elements' outer s, or in no orbital, as between the atoms. Most metals' empty p shells aren't projected on, so their neighbours' counts and shares take in part of that weight."], "structure": {"cell": {"a": 3.948, "c": 6.913}, "sites": [["Pd", "1a", 0, 0, 0], ["Pd", "4i", 0, 0.5, 0.2968], ["Ag", "1c", 0.5, 0.5, 0], ["Si", "1b", 0, 0, 0.5]], "relaxed_in": "r²SCAN", "starting_structure": "a calculated one from the Alexandria database"}, "values": {"filled_shells": {"Pd 4d": {"electrons_per_atom": 9.4, "centre_eV": -2.66, "lower_mark_eV": -4.9, "upper_mark_eV": -0.9}, "Ag 4d": {"electrons_per_atom": 9.8, "centre_eV": -4.31, "lower_mark_eV": -5.2, "upper_mark_eV": -2.0}, "Si 3p": {"electrons_per_atom": 2.5, "centre_eV": -4.52, "lower_mark_eV": -5.9, "upper_mark_eV": -1.3}}, "states_at_the_fermi_level_per_eV_per_atom": 0.34, "mean_states_per_eV_per_atom_in_ranges_from_the_fermi_level": {"−1.5 to 0 eV": 1.32, "−0.3 to 0 eV": 0.46, "0 to 0.3 eV": 0.34, "0 to 1.5 eV": 0.29}, "shares_at_the_fermi_level_percent": {"Pd 4d": 53, "Si 3p": 13, "Ag 4d": 5, "the rest": 29}, "states_at_the_fermi_level_per_eV_per_atom_of_its_element": {"Pd 4d": 0.25, "Ag 4d": 0.12, "Si 3p": 0.31}}, "ground_state": {"method": "r²SCAN", "program": "our DFT code", "energy_above_hull_meV_per_atom": 21, "magnetic_order": "none"}, "notes_on_the_results": {"notes": ["Within 1.5 eV of the Fermi level the density of states, per eV and atom and averaged over about 0.1 eV, is highest (2.38) at −1.25 eV. Within 1.5 eV of the Fermi level it is lowest (0.20) at the upper end of that range."]}, "run_times": {"this_property": ["Our DFT code, r²SCAN single point with density of states (7 atoms, 405 k-points, 2,890-point k-mesh for the density of states): 35 s on 4 vCPUs (AMD EPYC)."]}}